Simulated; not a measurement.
{"formula": "ReOBr4", "space_group": "I4/m", "property": "electric field gradients and quadrupole couplings", "method": {"name": "r²SCAN+rVV10", "program": "dft", "known_error": "In our tests on 74 crystals, none a known magnet or with a U, 83 quadrupole couplings lay typically 10% from the measured ones, but small ones can be far off, and in four salts with nearly degenerate d orbitals Fe's Mössbauer splittings were mostly 1.6 to 3 times too large."}, "notes": ["The gradients are for atoms at rest. Vzz is the tensor's principal value of largest size. A coupling is the size of eQVzz/h, for the isotope's tabulated quadrupole moment Q (Stone, IAEA, INDC(NDS)-0833, 2021). The gradients are calculated with harder PAW data than usual, which can change the gradients at elements other than Re by about a tenth.", "Spin–orbit coupling is left out, which can move the gradients at and beside Re. In our tests it moved some heavy elements' by next to nothing, and Bi's in Bi₂Se₃ by over half.", "The gradients are those of the magnetic state, whose order, uneven filling of the orbitals or slight distortion can give a site a gradient or an asymmetry that the structure's symmetry forbids. Where it makes a site's atoms differ, the largest is given. An NQR line leaves out the hyperfine field of that order, which would split it.", "The remaining notes are on the crystal's structure and ground state.", "Without a U, r²SCAN+rVV10 can turn an insulating oxide or halide with moments into a metal.", "The magnetic orders were compared without spin–orbit coupling, which is strong on Re, and can change which is lowest.", "r²SCAN+rVV10 can give a metal moments that are too large, or that the real one lacks, and can choose the wrong order."], "caution": "Some of these results are doubtful; see the notes after them.", "structure": {"cell": {"a": 9.104, "c": 3.694}, "sites": [["Re", "2a", 0, 0, 0], ["O", "2b", 0, 0, 0.5], ["Br", "8h", 0.0689, 0.2613, 0]], "relaxed_in": "r²SCAN+rVV10", "starting_structure": "a guess, made by putting other elements into another crystal's structure, and relaxing or resizing it with learned potentials"}, "values": {"sites": {"Re": {"Vzz_1e21_V_per_m2": -24.4, "asymmetry": 0.0, "Vzz_axis": "along c (towards a neighbouring O)", "isotope": "187Re", "quadrupole_coupling_size_MHz": 1144, "highest_NQR_line_MHz": 343}, "O": {"Vzz_1e21_V_per_m2": 1.18, "asymmetry": 0.0, "isotope": "17O", "quadrupole_coupling_size_MHz": 0.729, "highest_NQR_line_MHz": 0.219}, "Br": {"Vzz_1e21_V_per_m2": 28.6, "asymmetry": 0.82, "isotope": "79Br", "quadrupole_coupling_size_MHz": 214, "highest_NQR_line_MHz": 118}}}, "ground_state": {"method": "r²SCAN+rVV10", "program": "dft", "energy_above_hull_meV_per_atom": 0, "magnetic_order": "ferromagnetic", "kind_of_order_is_decided_in_this_method": false}, "notes_on_the_results": {"notes": ["By Löwdin's projections, Re's d orbitals hold 5.13 electrons, and dxy + dx²−y² − (dxz + dyz)/2 − dz² is +0.61, with z along the axis of Vzz. These counts move charge from anions to cations, so they compare only between sites with like neighbours, and to about 0.03 electron. A positive imbalance makes Vzz more positive, but uneven p orbitals, which aren't counted, often outweigh it.", "At O and Br, a coarser mesh of k-points may change the gradient by up to a quarter, or by 0.04 × 10²¹ V/m² where it is small.", "Where the asymmetry is near 1, Vzz's sign and axis say little.", "The remaining notes are on the crystal's structure and ground state.", "The magnetic order is undecided, since the lowest states are too close to rank with confidence.", "The Re ions lie on a symmetry axis and, by a rough count from the net moment, may have their d level partly filled. Uniform strains that split it led to no clearly lower state, but no run started from a Jahn–Teller distortion that alternates from ion to ion. So r²SCAN+rVV10 could have missed a gap that needs such a distortion, or an order of the orbitals or charges."]}, "run_times": {"this_property": ["r²SCAN+rVV10 single point with electric field gradients, 2 runs (6 atoms, spin-polarised, 800 eV cutoff): 74 s (1,296 k-points) and 2.8 min (3,000 k-points) on 16 vCPUs (AMD EPYC).", "r²SCAN+rVV10 single point (6 atoms, 648 k-points, spin-polarised): 16 s on 16 vCPUs (AMD EPYC).", "Together these used 69 vCPU-minutes."]}}